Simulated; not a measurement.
{"formula": "NiCo2RhO6", "space_group": "R3", "property": "electric field gradients and quadrupole couplings", "method": {"name": "r²SCAN+U (U = 2.4 eV on Ni and 2.3 eV on Co)", "program": "our DFT code", "known_error": "In our tests on 74 crystals, none a known magnet or with a U, 83 quadrupole couplings lay typically 10% from the measured ones, but small ones can be far off, and in four salts with nearly degenerate d orbitals Fe's Mössbauer splittings were mostly 1.6 to 3 times too large."}, "notes": ["The gradients are for atoms at rest. Vzz is the tensor's principal value of largest size. A coupling is the size of eQVzz/h, for the isotope's tabulated quadrupole moment Q (Stone, IAEA, INDC(NDS)-0833, 2021). A site's number counts its element's sites in the structure's order.", "The gradient at Ni is less sure than the known error says. In our repeats of gradients over 0.3 × 10²¹ V/m² that passed our other checks, our DFT code's and VASP's sizes differed by over a quarter at 17 of 48 sites of Ni and 12 of 44 of Ir, against 4% of all others.", "The gradients are those of the magnetic state, whose order, uneven filling of the orbitals or slight distortion can give a site a gradient or an asymmetry that the structure's symmetry forbids. Where it makes a site's atoms differ, the largest is given. An NQR line leaves out the hyperfine field of that order, which would split it.", "The remaining notes are on the crystal's structure and ground state.", "r²SCAN+U can choose the wrong magnetic order, or give one to a crystal that really has none."], "caution": "Some of these results are doubtful; see the notes after them.", "structure": {"cell": {"a": 4.974, "c": 13.493}, "sites": [["Ni", "3a", 0, 0, 0], ["Co", "3a", 0, 0, 0.1976], ["Co", "3a", 0, 0, 0.7125], ["Rh", "3a", 0, 0, 0.5116], ["O", "9b", 0.0073, 0.3024, 0.1082], ["O", "9b", 0.0301, 0.6843, 0.2688]], "relaxed_in": "r²SCAN+U (U = 2.4 eV on Ni and 2.3 eV on Co)", "starting_structure": "a calculated one from the Alexandria database"}, "values": {"sites": {"Ni": {"Vzz_1e21_V_per_m2": -0.11, "asymmetry": 0.0, "isotope": "61Ni", "quadrupole_coupling_size_MHz": 0.445, "highest_NQR_line_MHz": 0.222}, "Co1": {"Vzz_1e21_V_per_m2": 0.13, "asymmetry": 0.0, "Vzz_axis": "along c", "isotope": "59Co", "quadrupole_coupling_size_MHz": 1.28, "highest_NQR_line_MHz": 0.274}, "Co2": {"Vzz_1e21_V_per_m2": 10.8, "asymmetry": 0.0, "Vzz_axis": "along c", "isotope": "59Co", "quadrupole_coupling_size_MHz": 110, "highest_NQR_line_MHz": 23.5}, "Rh": {"Vzz_1e21_V_per_m2": -2.3, "asymmetry": 0.0}, "O1": {"Vzz_1e21_V_per_m2": -5.35, "asymmetry": 0.49, "isotope": "17O", "quadrupole_coupling_size_MHz": 3.31, "highest_NQR_line_MHz": 0.952}, "O2": {"Vzz_1e21_V_per_m2": -6.4, "asymmetry": 0.57, "isotope": "17O", "quadrupole_coupling_size_MHz": 3.96, "highest_NQR_line_MHz": 1.13}}}, "ground_state": {"method": "r²SCAN+U", "program": "our DFT code", "energy_above_hull_meV_per_atom": 90, "magnetic_order": "ferrimagnetic"}, "notes_on_the_results": {"notes": ["By Löwdin's projections, Co1's d orbitals hold 7.26 electrons, and dxy + dx²−y² − (dxz + dyz)/2 − dz² is 0.00, with z along the axis of Vzz; Co2's d orbitals hold 7.19 electrons, and dxy + dx²−y² − (dxz + dyz)/2 − dz² is +0.33, with z along the axis of Vzz. These counts move charge from anions to cations, so they compare only between sites with like neighbours, and to about 0.03 electron. A positive imbalance makes Vzz more positive, but uneven p orbitals, which aren't counted, often outweigh it.", "At Ni, Rh, O1 and O2, a coarser mesh of k-points may change the gradient by up to a quarter, or by 0.04 × 10²¹ V/m² where it is small.", "The remaining notes are on the crystal's structure and ground state.", "The electrons with a U may settle in several states, and this is the lowest that a search found in this cell.", "The crystal comes out as a metal with its U, which suits insulators: a U favours moments, and an order of charges or orbitals that would open a gap can be missed.", "The ground state leaves out spin–orbit coupling, which is strong on Rh, and can change or remove the moments, and with them the order and any gap."]}, "run_times": {"this_property": ["Our DFT code, r²SCAN+U single point with electric field gradients, 2 runs (10 atoms, spin-polarised): 2.8 min (13×13×13 k-mesh) and 6.3 min (17×17×17 k-mesh) on 16 vCPUs (Intel Xeon).", "Our DFT code, r²SCAN+U single point (10 atoms, 10×10×10 k-mesh, spin-polarised): 74 s on 16 vCPUs (Intel Xeon).", "Together these used 2.7 vCPU-hours."]}}